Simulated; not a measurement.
{"formula": "MgPd8", "space_group": "I4/mmm", "property": "optical response and colour of a metal", "method": {"name": "r²SCAN", "program": "dft", "known_error": "In our tests on 21 metals, its reflectance near 633 nm missed the measured one by 4 percentage points in the median, but by 19 to 28 in copper, TiN and AuAl₂, and in an earlier test by 38 in VN."}, "notes": ["The spectrum is that of independent particles, without local fields or spin–orbit coupling. The free electrons' damping isn't calculated, but taken as 0.1 eV. The transitions between bands are smeared by 0.1 eV, and their lifetimes, which would smooth peaks and dips, are left out.", "A reflectance is a flat surface's at normal incidence, and the colour is that of its mirror reflection in daylight. They and ε are means over polarisations. The film is free-standing and has that mean ε, and the sunlight is AM1.5G. The sphere is far smaller than the wavelength, and a value for a range is a mean over photon energy.", "The lowest plasmon is taken as the first energy at which ε₁ rises through zero with an ε₂ under 2, or under 5 if that zero is sharp. The strongest peak of energy loss can lie far higher."], "structure": {"cell": {"a": 8.323, "c": 3.893}, "sites": [["Mg", "2a", 0, 0, 0], ["Pd", "8h", 0.3342, 0.3342, 0], ["Pd", "8i", 0.3322, 0, 0]], "relaxed_in": "r²SCAN", "starting_structure": "a calculated one from the Open Quantum Materials Database"}, "values": {"unscreened_plasma_energy_of_free_electrons_eV": 5.54, "least_unscreened_plasma_energy_over_polarisations_eV": 5.46, "polarisation_of_plasmon_and_onset": "none, as they are those of the mean ε", "lowest_plasmon_eV": 7.45, "interband_onset_eV": null, "reflectance_percent": {"450 nm": 63, "550 nm": 67, "633 nm": 70, "650 nm": 70}, "permittivity_at_633_nm": {"ε1": -14, "ε2": 19}, "interband_ε2": {"0.5 eV": 75, "0.75 eV": 53, "1 eV": 41, "1.25 eV": 33, "1.5 eV": 27, "2 eV": 18, "3 eV": 9.4, "5 eV": 5.3}, "plasmonic_quality_−ε1/ε2_at_633_nm": 0.74, "colour_CIELAB": {"L*": 86, "a*": 0, "b*": 4, "C*": 4}, "sunlight_absorbed_by_an_opaque_piece_percent": 28, "daylight_through_a_10_nm_film_percent": 24, "width_of_hyperbolic_range_eV": 0.0, "absorption_of_a_small_sphere_in_water_um2_per_um3": {"400 to 700 nm": 17, "700 to 1350 nm": 3.5}, "mean_interband_ε2_from_800_to_2500_nm": 44}, "ground_state": {"method": "r²SCAN", "program": "dft", "energy_above_hull_meV_per_atom": 4, "magnetic_order": "none"}, "notes_on_the_results": {"notes": ["The free electrons' plasma energy is 5.54 eV (5.5 across c and 5.7 along c). With the transitions between bands, the lowest plasmon lies at 7.45 eV, where the mean ε₁ rises through zero and ε₂, with the free electrons' part, is 1.7. By axis, the lowest plasmons are: 7.44 eV across c and 7.46 eV along c.", "The mean ε₂ of the transitions between bands is already over 1 at 0.3 eV, the lowest energy that is looked at, so no onset is given. A clear window, in which it stays under 1 just above the plasmon, is looked for only where the plasmon lies under 5 eV.", "At 633 nm, depending on the polarisation, it reflects 68% across c and 72% along c, a contrast of 4 points.", "The absorption of a small sphere of it in water has no strong, clear peak between 0.5 and 5 eV, but rises to 99 μm² per μm³ by 5 eV. The sphere's plasmon needs ε₁ near −3.5 and a small ε₂."]}, "run_times": {"this_property": ["r²SCAN single point with independent-particle optics (9 atoms, 648 k-points, 163 bands, k·p interpolation between the k-points): 2.5 min on 4 vCPUs (AMD EPYC)."]}}